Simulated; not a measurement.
{"formula": "BaBiO2F", "space_group": "P2_1/m", "property": "electronic permittivity and Born charges", "method": {"name": "HSE06 perturbation theory, with the ions held, on the structure from r²SCAN", "program": "dft", "known_error": "In our tests of HSE06 on 19 crystals without moments, the electronic permittivity was typically 2% from the measured one, and at worst 35% too low."}, "notes": ["The indices and the reflectance, at normal incidence, hold well below the gap and above the vibrations, and the polarisability is by Clausius and Mossotti's relation. A single permittivity is a mean over directions, and the single index and the reflectance follow from the mean electronic permittivity. The principal indices are listed lowest first, and the birefringence is their spread.", "Tensors have x along a and y in the plane of a and b, and a Born tensor is that of the atom at its site's listed position, with a row for each direction of the field. An element's sites are numbered in the structure's order.", "The structure's stability wasn't tested in HSE06.", "The values leave out spin–orbit coupling."], "caution": "Some of these results are doubtful; see the notes after them.", "values": {"electronic_permittivity": 3.19, "refractive_index": 1.78, "principal_refractive_indices": [1.676, 1.794, 1.879], "birefringence": 0.202, "reflectance_below_the_gap": 0.079, "electronic_polarisability_Å3_per_formula_unit": 11.0, "electronic_permittivity_tensor": [[2.96, 0, -0.2], [0, 3.53, 0], [-0.2, 0, 3.07]], "born_charges_e": [{"site": "Ba", "mean": 2.64, "tensor": [[2.6, 0, -0.16], [0, 2.73, 0], [-0.05, 0, 2.59]]}, {"site": "Bi", "mean": 3.2, "tensor": [[2.11, 0, -0.41], [0, 4.4, 0], [-0.53, 0, 3.08]]}, {"site": "O1", "mean": -2.11, "tensor": [[-1.39, 0, 0.54], [0, -1.84, 0], [0.14, 0, -3.1]]}, {"site": "O2", "mean": -2.33, "tensor": [[-1.86, 0, 0.26], [0, -4.02, 0], [0.69, 0, -1.12]]}, {"site": "F", "mean": -1.4, "tensor": [[-1.47, 0, -0.22], [0, -1.28, 0], [-0.25, 0, -1.45]]}]}, "structure": {"cell": {"a": 6.986, "b": 4.308, "c": 8.205, "beta": 118.02}, "sites": [["Ba", "2e", 0.2239, 0.25, 0.4665], ["Bi", "2e", 0.1826, 0.25, 0.9622], ["O", "2e", 0.0254, 0.25, 0.6796], ["O", "2e", 0.9367, 0.25, 0.0522], ["F", "2e", 0.529, 0.25, 0.3683]], "relaxed_in": "r²SCAN", "starting_structure": "a calculated one from the Open Quantum Materials Database"}, "ground_state": {"method": "r²SCAN", "program": "dft", "energy_above_hull_meV_per_atom": 50, "magnetic_order": "none"}, "notes_on_the_results": {"notes": ["Those differ slightly, which adds to the error of any difference between the runs, and can by itself fail a check.", "The field's k-mesh was a little too coarse. So HSE06's response is corrected by two thirds of the change that r²SCAN shows from that mesh to a converged one, since HSE06's electronic permittivity changed by about that share in our tests. Uncorrected, the mean electronic permittivity is 3.15.", "The remaining notes are on the crystal's structure and ground state.", "The crystal's relaxation moved far from the starting structure.", "Without spin–orbit coupling, a wide gap in r²SCAN of an oxide of Bi is typically within about 10% of the measured edge of absorption."]}, "run_times": {"this_property": ["HSE06 single point (10 atoms, 12 k-points): 16 s on 16 vCPUs (Intel Xeon).", "HSE06 DFPT permittivity and Born charges with their ground state (10 atoms, 12 k-points): 3.2 min on 16 vCPUs (Intel Xeon).", "r²SCAN DFPT permittivity and Born charges with their ground state (10 atoms, 12 k-points): 68 s on 4 vCPUs (Intel Xeon).", "r²SCAN DFPT permittivity and Born charges with their ground state (10 atoms, 48 k-points, further k-points of its own for the field's response): 7 s on 16 vCPUs (Intel Xeon).", "Together these used 61 vCPU-minutes."]}}